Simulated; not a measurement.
{"formula": "YTe3", "space_group": "Cmcm", "property": "relaxed structure and ground state", "method": {"name": "BLYP", "program": "dft", "in_general": "The crystal is relaxed with density functional theory in a plane-wave PAW code, using BLYP, a GGA functional, with spin. DFT starts from a learned potential's guess (PET-MAD or PET-OMat) where that lies near the starting structure, and from the starting structure too where the guess goes far. A few collinear magnetic orders are tried wherever a moment survives, and the relaxation keeps the starting symmetry unless such an order lowers it. All this is at 0 K, for perfectly ordered crystals, without zero-point energy, spin–orbit coupling, a Hubbard U or long-range dispersion forces."}, "caution": "Some of these results are doubtful; see the notes after them.", "structure": {"cell": {"a": 4.444, "b": 39.101, "c": 4.439}, "sites": [["Y", "4c", 0, 0.1965, 0.25], ["Te", "4c", 0, 0.2797, 0.25], ["Te", "4c", 0, 0.6307, 0.25], ["Te", "4c", 0, 0.8699, 0.25]], "relaxed_in": "BLYP", "starting_structure": "a calculated one from the Materials Project", "before_relaxation": {"space_group": "Cmcm", "cell": {"a": 4.337, "b": 26.363, "c": 4.338}, "sites": [["Y", "4c", 0, 0.1716, 0.25], ["Te", "4c", 0, 0.2932, 0.25], ["Te", "4c", 0, 0.5756, 0.25], ["Te", "4c", 0, 0.9244, 0.25]]}}, "values": {"volume_Å3_per_atom": 48.21, "density_g_per_cm3": 4.06, "formation_energy_eV_per_atom": -0.881, "band_gap_eV": 0.0, "magnetic_order": "none"}, "notes_on_the_results": {"notes": ["Relaxed YTe₃: space group Cmcm, 8 atoms in the primitive cell, 48.21 Å³ per atom, 4.06 g/cm³", "Neighbours: Y has 9 Te at 3.25 to 3.42 Å. Te1 has 5 Y (1 at 3.25 and 4 at 3.27 Å). Te2 has 4 Te at 3.14 Å and 2 Y at 3.40 Å. Te3 has 4 Te at 3.14 Å and 2 Y at 3.42 Å.", "The strongest bonds, judged by their lengths, form layers.", "DFT ends in this structure from a learned potential's guess, which lay near the starting structure.", "Formation energy: −0.881 eV per atom, from hcp Y (space group P6_3/mmc) and trigonal Te (space group P3_121).", "Magnetism: no moments. No lower state came from starting with parallel spins.", "Band gap (BLYP): none, so it is a metal. The density of states at the Fermi level, averaged over about 0.1 eV, is 0.25 per eV per atom."], "on_the_method": {"caveats": ["Its layers, chains or molecules are all but unbound in this functional, so its volume probably depends on where the relaxation stopped."]}}, "run_times": {"this_calculation": ["BLYP single point, 4 runs (8 atoms): from 6 s (120 k-points, cell with vacuum, light settings) to 11 s (120 k-points, spin-polarised, cell with vacuum, light settings) on 4 vCPUs (AMD EPYC), summing to 33 s.", "BLYP relaxation (8 atoms, 144 k-points, 26 steps): 1.7 min on 4 vCPUs (AMD EPYC).", "BLYP relaxation, 2 runs (8 atoms, cell with vacuum, 15 steps): 16 s (140 k-points) and 84 s (432 k-points) on 16 vCPUs (AMD EPYC).", "BLYP single point with band energies (8 atoms, 108 k-points, bands at 162 k-points): 11 s on 16 vCPUs (AMD EPYC).", "Together these used 39 vCPU-minutes."]}}